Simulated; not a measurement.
{"formula": "Nb3Cr3C", "space_group": "Fd-3m", "property": "Bader charges", "method": {"name": "r²SCAN, with Bader's analysis of the density", "program": "our DFT code", "known_error": "In our tests on over 100 crystals, our DFT code's and VASP's mean charges of an element differed by 0.01 e in the median, and by about 0.3 e at most, in perchlorates, where our DFT code's match a calculation with all the electrons."}, "notes": ["Sites are numbered by element in the order of the structure's list, and are given only where an element's atoms differ by 0.05 e or more.", "A Bader charge is not an oxidation state: in a salt it's usually smaller, and in an alloy it also counts how the atoms share the space.", "Our own script averages the atoms' charges, and gives any maximum of the density on a bond between two like atoms of a non-metal or metalloid to those atoms.", "Electrons between the atoms, as in an electride, count as an atom's unless the density has a maximum there.", "The remaining notes are on the crystal's structure and ground state.", "r²SCAN puts the magnetic metals Cr, Fe and Co too low in energy beside many of their compounds, so one that has been made can seem unstable, most of all where that element is among its competing phases."], "values": {"mean_charges_e": {"Nb": 1.02, "Cr": -0.37, "C": -1.95}, "charges_of_unlike_sites_e": {"Cr1": -0.43, "Cr2": -0.35}, "mean_basin_volumes_Å3": {"Nb": 14.3, "Cr": 13.7, "C": 11.1}}, "structure": {"origin_choice": 2, "cell": {"a": 11.498}, "sites": [["Nb", "48f", 0.4326, 0.125, 0.125], ["Cr", "16c", 0, 0, 0], ["Cr", "32e", 0.2034, 0.2034, 0.2034], ["C", "16d", 0.5, 0.5, 0.5]], "relaxed_in": "r²SCAN", "starting_structure": "a calculated one from the Materials Project"}, "ground_state": {"method": "r²SCAN", "program": "our DFT code", "energy_above_hull_meV_per_atom": 139, "magnetic_order": "none"}, "run_times": {"this_property": ["Our DFT code, r²SCAN single point with Bader charges (28 atoms, 6×6×6 k-mesh): 1.7 min on 4 vCPUs (AMD EPYC)."]}}